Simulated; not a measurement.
{"material": "amorphous SiO₂/largely crystalline HfO₂ with an oxide layer of 75% Ag and 25% Sr", "family": "dipole layers between amorphous silica and largely crystalline hafnia", "design": {"dopant": "Ag", "codopant": "Sr", "share": 25}, "added_cations_1e14_per_cm2": {"Ag": 5.44, "Sr": 1.81}, "method": "Learned potentials made this structure. NEP89 quenched the two films, and PET-MAD relaxed them, and then, with every mass set to 25 u, melted the middle of the stack at 5000 K, held it at 3200 K for 4.5 ps, cooled it to 1400 K in 9 ps and then to 100 K, and relaxed it. r²SCAN at 500 eV (PAW, Γ point, dipole correction) then relaxed it for up to 12 steps, towards 0.12 eV/Å. Atoms tagged 0 stayed where the potentials put them, and those tagged 2 moved as one body. The undoped stacks' and crystalline oxides' values were calculated beforehand in the DFT code, with the same PAW files. A threshold shift is the vacuum step of a blank, which is the same stack with a layer of HfO₂, less this stack's.", "check_against_measurements": "This method missed its check: for six elements, differences between mean shifts were 0.32 V off, where 0.25 was allowed and predicting no change gives 0.44. That supports a large change's direction, and not its size. The other quantities are unchecked. No measured shift was compared for Ag. Measured with Sr alone, in other stacks: the most negative of five caps of unknown dose (Kirsch et al., Applied Physics Letters, 2008), whose shifts were 0.25 to 0.6 V in size (Sivasubramani et al., VLSI Symposium 2007).", "limits": "There is no silicon channel, gate metal or fixed charge, and the layer was put at the interface by hand. The potentials have no explicit long-range electrostatics. PET-MAD's energies favour large dipoles more than r²SCAN's do, so it probably exaggerates differences between layers. The slab's free faces can set its gap. The melt's height is fixed by an assumed volume for each oxide, which the added thickness mostly repeats.", "note": "This is one small glass. Its step scatters from glass to glass by 0.6 to 1.2 V, depending on the layer, so only the mean of many is a prediction. A state's shares are as the DFT code divides it among the atoms, and another division would give other shares.", "zero_of_the_shifts": "The blank only adds HfO₂ to HfO₂, which should shift nothing, yet its vacuum step lies 0.26 ± 0.05 V from that of the stack with no layer, for an unknown cause. So the zero of these shifts is unsure by about that much, and those from the blank were mostly more negative than the measured ones.", "threshold_shift_of_all_cells_V": {"mean": -1.051, "standard_error": 0.075, "cells": 123, "mean_from_the_stack_with_no_layer": -0.787}, "r2SCAN": {"vacuum_step_hafnia_less_silica_eV": -0.851, "slab_gap_eV": 2.158, "highest_filled_state_shares": {"Si": 0.0, "O": 0.49, "Hf": 0.03, "Ag": 0.48, "Sr": 0.0}, "lowest_empty_state_shares": {"Si": 0.03, "O": 0.42, "Hf": 0.05, "Ag": 0.48, "Sr": 0.02}, "threshold_shift_V": -0.309, "largest_force_left_eV_per_angstrom": 0.072, "dopants": {"Ag": {"effective_coordination_number": 3.01, "oxygen_bond_angstrom": 2.285, "share_of_its_oxygens_on_Si": 0.44, "share_of_its_oxygens_on_Hf": 0.72}, "Sr": {"effective_coordination_number": 5.78, "oxygen_bond_angstrom": 2.578, "share_of_its_oxygens_on_Si": 0.33, "share_of_its_oxygens_on_Hf": 0.83}}, "Si_O_Si_bridges": 42, "oxygens_on_one_Si": 12, "O_O_bonds": 0}, "structure_from_the_learned_potentials": {"cell_angstrom": [10.5, 10.5, 29.0], "elements": "Si Si O O Si O Si O Si Si O O O O O O Si O O Si O O Si O O O O O Si O O O O Si O O Si Si O O Si O Si Si O O Si Si O O O O O O Si O O O O O O O Si O O Si O Si Si O O Si O O O O O O Hf O Hf O O O Hf O O O O O O O Hf O O Hf O O O Hf O Hf Hf Hf Hf O Hf O Hf Hf O Hf O O O O O Hf O O Hf Hf O O Hf Hf O O O O O O O O O Hf Hf O O O Hf O Hf Hf O Ag Ag Ag O O Ag Ag Sr O Ag O Sr", "tags": "0101000011100001110111100100111111100110000111000101011000111001111011102221111221112111112212221111212212212112212121122121211112111222112111121111111111111", "positions_angstrom": [[4.026, 0.804, 6.238], [8.062, 3.622, 11.989], [7.85, 9.579, 5.392], [8.031, 6.714, 9.845], [6.425, 9.243, 6.149], [7.815, 1.216, 8.606], [9.622, 6.257, 6.067], [5.628, 2.714, 8.885], [4.82, 7.867, 11.054], [2.855, 2.503, 10.8], [10.16, 8.228, 10.129], [0.784, 2.546, 5.547], [5.471, 4.987, 5.598], [0.204, 5.222, 5.366], [9.85, 6.064, 7.686], [5.678, 7.706, 9.681], [6.863, 2.017, 9.678], [1.735, 9.884, 9.55], [6.724, 6.075, 7.659], [6.566, 6.435, 9.215], [10.492, 4.368, 9.839], [3.724, 3.793, 10.37], [0.497, 4.195, 11.366], [9.876, 7.841, 5.72], [8.093, 5.905, 5.557], [4.402, 9.442, 11.14], [2.8, 4.302, 5.486], [1.184, 4.244, 7.56], [8.62, 8.049, 10.584], [7.355, 4.42, 15.738], [1.546, 6.301, 9.289], [2.283, 1.933, 9.418], [2.56, 0.488, 16.782], [4.794, 4.062, 9.168], [5.795, 5.146, 9.803], [3.598, 0.368, 7.771], [8.024, 10.09, 8.515], [2.057, 6.683, 10.785], [5.585, 7.488, 12.415], [4.524, 2.376, 6.082], [1.084, 0.961, 5.85], [5.212, 10.276, 5.765], [9.383, 9.387, 5.962], [9.833, 1.787, 15.734], [7.788, 2.32, 12.841], [6.118, 0.978, 10.672], [1.238, 4.073, 5.948], [2.177, 0.593, 8.56], [4.113, 4.438, 7.739], [0.127, 3.184, 15.734], [6.049, 7.687, 5.751], [3.655, 6.729, 10.865], [2.629, 0.649, 5.369], [7.994, 9.44, 9.995], [6.828, 2.965, 16.076], [6.734, 9.429, 7.752], [9.28, 9.691, 7.567], [1.032, 0.646, 7.438], [7.727, 3.164, 10.45], [1.564, 3.002, 11.659], [1.701, 8.094, 11.473], [10.432, 10.447, 5.268], [4.257, 4.004, 6.181], [8.135, 1.941, 16.004], [9.664, 4.008, 12.224], [0.799, 9.255, 10.735], [0.236, 10.232, 11.833], [0.467, 5.274, 8.58], [5.003, 0.363, 11.67], [8.384, 7.83, 12.177], [5.668, 0.228, 13.119], [6.55, 6.152, 6.064], [5.5, 9.802, 22.92], [7.965, 8.383, 21.577], [2.95, 9.926, 23.033], [2.405, 6.781, 15.9], [0.207, 8.267, 21.018], [0.191, 1.164, 21.039], [2.812, 1.149, 18.639], [10.473, 9.954, 23.076], [9.801, 1.38, 22.723], [9.609, 0.908, 14.391], [4.722, 6.661, 18.521], [7.295, 4.948, 12.532], [9.568, 4.717, 22.59], [8.625, 6.756, 14.818], [10.341, 0.877, 16.976], [9.376, 5.782, 17.756], [4.149, 2.668, 19.195], [0.12, 4.619, 20.916], [3.061, 6.584, 22.96], [7.989, 4.531, 21.406], [5.918, 1.557, 19.104], [0.565, 3.042, 22.869], [8.434, 6.409, 23.051], [6.721, 9.988, 21.35], [1.655, 9.243, 14.635], [3.683, 1.405, 11.684], [5.308, 5.245, 20.852], [7.102, 6.688, 13.404], [5.529, 1.327, 21.114], [5.412, 8.62, 18.624], [4.204, 8.266, 22.471], [1.894, 3.038, 21.344], [7.379, 0.924, 14.145], [2.717, 8.293, 21.057], [1.606, 9.989, 21.426], [1.533, 10.27, 19.324], [4.256, 1.08, 22.724], [10.191, 0.95, 18.97], [3.859, 4.662, 17.239], [9.626, 8.058, 22.628], [0.374, 6.469, 22.932], [5.462, 8.308, 20.7], [2.795, 4.831, 21.116], [6.971, 7.912, 17.558], [5.782, 1.77, 23.732], [5.088, 4.528, 18.89], [4.474, 0.009, 18.778], [8.652, 2.989, 23.432], [6.93, 6.358, 21.533], [8.423, 4.468, 19.353], [8.04, 0.899, 22.002], [9.133, 2.666, 18.915], [4.324, 4.967, 22.625], [4.268, 6.478, 16.504], [7.586, 9.534, 14.738], [5.927, 2.182, 14.958], [6.874, 5.13, 18.199], [3.481, 3.044, 22.794], [5.888, 6.584, 15.238], [4.101, 8.55, 16.912], [1.45, 2.574, 19.196], [5.553, 6.796, 22.907], [2.734, 1.175, 21.202], [1.688, 6.493, 21.362], [7.718, 6.26, 16.617], [6.827, 10.237, 19.341], [6.013, 4.322, 23.411], [6.048, 2.729, 17.455], [2.014, 8.946, 16.455], [1.174, 6.579, 19.347], [10.017, 7.634, 18.978], [6.842, 2.836, 22.492], [9.4, 9.644, 19.092], [8.485, 9.56, 16.87], [1.756, 6.233, 13.954], [9.778, 4.878, 14.75], [8.466, 6.527, 20.005], [0.305, 8.294, 17.201], [1.886, 0.501, 13.297], [4.083, 1.275, 15.575], [9.874, 8.994, 13.875], [6.686, 3.235, 19.943], [5.369, 9.219, 15.088], [1.34, 5.568, 11.818], [1.24, 4.663, 17.638]]}, "structure_after_r2SCAN": {"cell_angstrom": [10.5, 10.5, 29.0], "elements": "Si Si O O Si O Si O Si Si O O O O O O Si O O Si O O Si O O O O O Si O O O O Si O O Si Si O O Si O Si Si O O Si Si O O O O O O Si O O O O O O O Si O O Si O Si Si O O Si O O O O O O Hf O Hf O O O Hf O O O O O O O Hf O O Hf O O O Hf O Hf Hf Hf Hf O Hf O Hf Hf O Hf O O O O O Hf O O Hf Hf O O Hf Hf O O O O O O O O O Hf Hf O O O Hf O Hf Hf O Ag Ag Ag O O Ag Ag Sr O Ag O Sr", "tags": "0101000011100001110111100100111111100110000111000101011000111001111011102221111221112111112212221111212212212112212121122121211112111222112111121111111111111", "positions_angstrom": [[4.026, 0.804, 6.238], [8.06, 3.634, 11.941], [7.85, 9.579, 5.392], [8.016, 6.719, 9.823], [6.425, 9.243, 6.149], [7.815, 1.216, 8.606], [9.622, 6.257, 6.067], [5.628, 2.714, 8.885], [4.819, 7.893, 11.014], [2.842, 2.511, 10.791], [10.164, 8.226, 10.054], [0.784, 2.546, 5.547], [5.471, 4.987, 5.598], [0.204, 5.222, 5.366], [9.85, 6.064, 7.686], [5.651, 7.714, 9.628], [6.87, 2.024, 9.664], [1.767, 9.857, 9.523], [6.724, 6.075, 7.659], [6.551, 6.438, 9.206], [10.492, 4.365, 9.829], [3.706, 3.799, 10.354], [0.496, 4.195, 11.354], [9.876, 7.841, 5.72], [8.093, 5.905, 5.557], [4.387, 9.465, 11.09], [2.8, 4.302, 5.486], [1.184, 4.244, 7.56], [8.635, 8.043, 10.546], [7.368, 4.424, 15.615], [1.554, 6.301, 9.268], [2.257, 1.931, 9.419], [2.592, 0.443, 16.641], [4.791, 4.061, 9.166], [5.779, 5.154, 9.802], [3.598, 0.368, 7.771], [8.024, 10.09, 8.515], [2.054, 6.687, 10.765], [5.622, 7.524, 12.352], [4.524, 2.376, 6.082], [1.084, 0.961, 5.85], [5.212, 10.276, 5.765], [9.383, 9.387, 5.962], [9.86, 1.784, 15.624], [7.793, 2.312, 12.763], [6.128, 0.979, 10.649], [1.238, 4.073, 5.948], [2.177, 0.593, 8.56], [4.113, 4.438, 7.739], [0.164, 3.173, 15.622], [6.049, 7.687, 5.751], [3.645, 6.759, 10.865], [2.629, 0.649, 5.369], [7.996, 9.442, 9.994], [6.855, 2.969, 15.968], [6.734, 9.429, 7.752], [9.28, 9.691, 7.567], [1.032, 0.646, 7.438], [7.739, 3.187, 10.401], [1.555, 3.001, 11.659], [1.657, 8.085, 11.459], [10.432, 10.447, 5.268], [4.257, 4.004, 6.181], [8.169, 1.957, 15.891], [9.654, 4.031, 12.201], [0.792, 9.252, 10.684], [0.228, 10.25, 11.759], [0.467, 5.274, 8.58], [5.001, 0.372, 11.634], [8.437, 7.81, 12.134], [5.664, 0.226, 13.078], [6.55, 6.152, 6.064], [5.549, 9.774, 22.792], [8.015, 8.354, 21.449], [2.999, 9.897, 22.905], [2.431, 6.752, 15.852], [0.258, 8.228, 20.891], [0.244, 1.145, 20.916], [2.853, 1.122, 18.492], [10.522, 9.925, 22.948], [9.851, 1.351, 22.595], [9.634, 0.901, 14.286], [4.737, 6.629, 18.422], [7.274, 4.95, 12.467], [9.618, 4.688, 22.462], [8.654, 6.749, 14.736], [10.375, 0.866, 16.855], [9.411, 5.745, 17.641], [4.183, 2.64, 19.065], [0.176, 4.597, 20.792], [3.11, 6.555, 22.833], [8.039, 4.503, 21.278], [5.954, 1.529, 18.986], [0.614, 3.014, 22.742], [8.484, 6.38, 22.923], [6.77, 9.959, 21.222], [1.71, 9.145, 14.512], [3.687, 1.419, 11.657], [5.361, 5.205, 20.731], [7.122, 6.691, 13.348], [5.578, 1.298, 20.986], [5.435, 8.596, 18.514], [4.254, 8.237, 22.344], [1.944, 3.01, 21.216], [7.407, 0.913, 14.065], [2.766, 8.264, 20.929], [1.655, 9.96, 21.299], [1.586, 10.242, 19.197], [4.306, 1.051, 22.596], [10.24, 0.935, 18.853], [3.91, 4.632, 17.109], [9.676, 8.03, 22.5], [0.424, 6.44, 22.804], [5.5, 8.288, 20.58], [2.844, 4.802, 20.988], [6.98, 7.889, 17.445], [5.831, 1.741, 23.604], [5.122, 4.493, 18.774], [4.51, -0.011, 18.656], [8.701, 2.96, 23.304], [6.98, 6.329, 21.406], [8.455, 4.428, 19.232], [8.089, 0.87, 21.874], [9.154, 2.623, 18.795], [4.373, 4.938, 22.498], [4.303, 6.454, 16.414], [7.603, 9.509, 14.625], [5.949, 2.182, 14.861], [6.905, 5.117, 18.092], [3.53, 3.015, 22.667], [5.909, 6.583, 15.132], [4.122, 8.524, 16.824], [1.478, 2.532, 19.055], [5.602, 6.767, 22.78], [2.784, 1.146, 21.075], [1.737, 6.464, 21.235], [7.758, 6.24, 16.533], [6.867, 10.213, 19.206], [6.062, 4.293, 23.284], [6.098, 2.726, 17.356], [2.038, 8.895, 16.348], [1.227, 6.561, 19.205], [10.064, 7.612, 18.871], [6.891, 2.808, 22.364], [9.459, 9.622, 18.992], [8.521, 9.544, 16.776], [1.75, 6.319, 13.886], [9.834, 4.887, 14.652], [8.514, 6.499, 19.881], [0.309, 8.272, 17.067], [1.919, 0.459, 13.218], [4.118, 1.24, 15.449], [9.9, 8.976, 13.809], [6.719, 3.212, 19.823], [5.386, 9.181, 15.004], [1.342, 5.565, 11.784], [1.277, 4.649, 17.509]]}, "run_times": ["melt and quench of 2 cells with the learned potential PET-MAD, 64 runs (157 atoms): 2,708 to 5,599 s each on 4 vCPUs (AMD EPYC, Intel Xeon).", "r²SCAN relaxation, 125 runs (157 atoms): 108 to 845 s each on 16 vCPUs (AMD EPYC, Intel Xeon).", "HSE06 single point, 4 runs (157 atoms): 424 to 968 s each on 16 vCPUs (AMD EPYC, Intel Xeon)."]}